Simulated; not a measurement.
{"formula": "TlCr2V3S8", "space_group": "Cm", "property": "magnetic ground state among collinear orders", "method": {"name": "r²SCAN", "program": "dft", "known_error": "On insulators without a U in our tests, it told rightly whether a magnet has a net moment or is an antiferromagnet in 124 of 135, missed measured ordered moments by 0.4 μB on average, and gave an order to 9 of 22 that really have none. Its competing phases and elements may have used one too. Put on one zero, their energies agreed within 0.13 meV per atom in nine of ten, but about one magnetic run in fifty ended in another state."}, "notes": ["The moments are spins alone, and a site's is that within a sphere whose radius is about 0.4 of its atom's shortest bond.", "A label such as Cr1 counts that element's sites, in the structure's order.", "The values with spin–orbit coupling rest on a further run, with no atom moved and the spins started along c. All the others leave it out."], "caution": "Some of these results are doubtful; see the notes after them.", "structure": {"cell": {"a": 17.646, "b": 3.478, "c": 8.695, "beta": 104.15}, "sites": [["Tl", "2a", 0, 0, 0], ["Cr", "2a", 0.1981, 0, 0.828], ["Cr", "2a", 0.7883, 0, 0.1621], ["V", "2a", 0.1493, 0, 0.4705], ["V", "2a", 0.4874, 0, 0.5015], ["V", "2a", 0.844, 0, 0.5161], ["S", "2a", 0.0676, 0, 0.6539], ["S", "2a", 0.2575, 0, 0.3406], ["S", "2a", 0.3228, 0, 0.0074], ["S", "2a", 0.4081, 0, 0.682], ["S", "2a", 0.5775, 0, 0.3196], ["S", "2a", 0.664, 0, 0.9832], ["S", "2a", 0.7333, 0, 0.6514], ["S", "2a", 0.9203, 0, 0.3332]], "relaxed_in": "r²SCAN", "starting_structure": "a calculated one from the Materials Project"}, "values": {"magnetic_order": "ferrimagnetic", "kind_of_order_is_decided_in_this_method": true, "net_moment_μB_per_formula_unit": 4.0, "magnetisation_T": 0.18, "site_moments_μB": {"Cr1": 2.74, "Cr2": 2.7, "V2": -1.57, "V1": 1.59, "V3": -1.65, "S8": 0.05, "S3": -0.09, "S6": -0.09, "S4": 0.08}, "with_spin_orbit": {"sizes_of_spin_moments_μB": {"Cr": 2.72, "V": 1.6}, "net_spin_moment_μB_per_formula_unit": 4.0}, "without_it_on_the_same_k_points": {"sizes_of_spin_moments_μB": {"Cr": 2.72, "V": 1.6}, "net_spin_moment_μB_per_formula_unit": 4.0}, "list_of_orders": [{"order": "spins opposed in all of the Cr–V pairs at 3.11 Å, none of the V–V pairs at 3.22 Å, all at 3.85 Å, none of the Cr–V pairs at 4.42 Å, all at 4.44 Å and all at 4.69 Å", "energy_meV_per_magnetic_atom": -9.1}, {"order": "Cr opposed to V (spins opposed in all of the Cr–V pairs at 3.11 Å, none of the V–V pairs at 3.22 Å, none at 3.85 Å, all of the Cr–V pairs at 4.42 Å, all at 4.44 Å and all at 4.69 Å)", "energy_meV_per_magnetic_atom": -2.5}, {"order": "parallel spins", "energy_meV_per_magnetic_atom": 0}, {"order": "the ground state's order (spins opposed in half of the Cr–V pairs at 3.11 Å, half of the V–V pairs at 3.22 Å, all at 3.85 Å, half of the Cr–V pairs at 4.42 Å, all at 4.44 Å and half at 4.69 Å)", "energy_meV_per_magnetic_atom": 1.8}]}, "ground_state": {"method": "r²SCAN", "program": "dft", "energy_above_hull_meV_per_atom": 5}, "notes_on_the_results": {"notes": ["By their coarse meshes of k-points, the list's energies can be several meV off.", "The crystal's relaxation began in space group C2/m with 14 atoms in the primitive cell, and didn't keep that symmetry.", "Spins are opposed in all of the Cr2–V3 pairs at 2.99 Å and in none of the Cr1–V1 pairs at 3.02 Å.", "This is the lowest state found from 31 collinear starts. The list's distances and energies, per Cr or V atom, are from rougher runs with fewer k-points, on the structure relaxed from parallel spins. With the two compared states relaxed and with the full k-points, this state lies 27 meV per Cr or V atom below parallel spins. The order that is lowest in the list ends 9.9 meV per Cr or V atom above this one. The list leaves out further states, from −1.1 up. In the list, the states at −2.5 and 0 are metals.", "This order ends lower than in the list, after a relaxation that shifts atoms by up to 0.14 Å.", "Without a U, the gap in r²SCAN of a compound with moments on an open d shell can be several times too narrow."]}}